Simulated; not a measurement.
{"formula": "SbP2O7", "space_group": "P2_1/c", "property": "electric field gradients and quadrupole couplings", "method": {"name": "r²SCAN", "program": "dft", "known_error": "In our tests on 74 crystals, 83 quadrupole couplings of various elements lay typically 10% from the measured ones, and within 25% four times in five, though small ones can be far off."}, "notes": ["The gradients are for atoms at rest. Vzz is the tensor's principal value of largest size. A coupling is the size of eQVzz/h, for the isotope's tabulated quadrupole moment Q (Stone, IAEA, INDC(NDS)-0833, 2021). A site's number counts its element's sites in the structure's order.", "Spin–orbit coupling is left out, which can move the gradients at and beside Sb. In our tests it moved some heavy elements' by next to nothing, and Bi's in Bi₂Se₃ by over half.", "The remaining notes are on the crystal's structure and ground state.", "The gap in r²SCAN is typically 20 to 30% too narrow, by our tests."], "caution": "Some of these results are doubtful; see the notes after them.", "values": {"sites": {"Sb1": {"Vzz_1e21_V_per_m2": -18.5, "asymmetry": 0.37, "Vzz_axis": "at 41° to its shortest bond (to O)", "isotope": "121Sb", "quadrupole_coupling_size_MHz": 242, "highest_NQR_line_MHz": 70.9}, "Sb2": {"Vzz_1e21_V_per_m2": 4.03, "asymmetry": 0.09, "Vzz_axis": "towards a neighbouring O", "isotope": "121Sb", "quadrupole_coupling_size_MHz": 52.9, "highest_NQR_line_MHz": 15.9}, "P1": {"Vzz_1e21_V_per_m2": 3.82, "asymmetry": 0.8}, "P2": {"Vzz_1e21_V_per_m2": -6.3, "asymmetry": 0.88}, "P3": {"Vzz_1e21_V_per_m2": -5.46, "asymmetry": 0.46}, "P4": {"Vzz_1e21_V_per_m2": -3.37, "asymmetry": 0.55}, "O1": {"Vzz_1e21_V_per_m2": 11.9, "asymmetry": 0.16, "isotope": "17O", "quadrupole_coupling_size_MHz": 7.35, "highest_NQR_line_MHz": 2.19}, "O2": {"Vzz_1e21_V_per_m2": 13.7, "asymmetry": 0.38, "isotope": "17O", "quadrupole_coupling_size_MHz": 8.49, "highest_NQR_line_MHz": 2.48}, "O3": {"Vzz_1e21_V_per_m2": 8.47, "asymmetry": 0.21, "isotope": "17O", "quadrupole_coupling_size_MHz": 5.24, "highest_NQR_line_MHz": 1.56}, "O4": {"Vzz_1e21_V_per_m2": 13.7, "asymmetry": 0.42, "isotope": "17O", "quadrupole_coupling_size_MHz": 8.48, "highest_NQR_line_MHz": 2.47}, "O5": {"Vzz_1e21_V_per_m2": 11.5, "asymmetry": 0.3, "isotope": "17O", "quadrupole_coupling_size_MHz": 7.09, "highest_NQR_line_MHz": 2.09}, "O6": {"Vzz_1e21_V_per_m2": 8.65, "asymmetry": 0.18, "isotope": "17O", "quadrupole_coupling_size_MHz": 5.35, "highest_NQR_line_MHz": 1.6}, "O7": {"Vzz_1e21_V_per_m2": 13.1, "asymmetry": 0.35, "isotope": "17O", "quadrupole_coupling_size_MHz": 8.13, "highest_NQR_line_MHz": 2.38}, "O8": {"Vzz_1e21_V_per_m2": 8.29, "asymmetry": 0.13, "isotope": "17O", "quadrupole_coupling_size_MHz": 5.13, "highest_NQR_line_MHz": 1.53}, "O9": {"Vzz_1e21_V_per_m2": 14.3, "asymmetry": 0.18, "isotope": "17O", "quadrupole_coupling_size_MHz": 8.82, "highest_NQR_line_MHz": 2.63}, "O10": {"Vzz_1e21_V_per_m2": 10.6, "asymmetry": 0.39, "isotope": "17O", "quadrupole_coupling_size_MHz": 6.54, "highest_NQR_line_MHz": 1.91}, "O11": {"Vzz_1e21_V_per_m2": 13.6, "asymmetry": 0.35, "isotope": "17O", "quadrupole_coupling_size_MHz": 8.44, "highest_NQR_line_MHz": 2.47}, "O12": {"Vzz_1e21_V_per_m2": 13.7, "asymmetry": 0.41, "isotope": "17O", "quadrupole_coupling_size_MHz": 8.49, "highest_NQR_line_MHz": 2.47}, "O13": {"Vzz_1e21_V_per_m2": 13.1, "asymmetry": 0.36, "isotope": "17O", "quadrupole_coupling_size_MHz": 8.1, "highest_NQR_line_MHz": 2.37}, "O14": {"Vzz_1e21_V_per_m2": 14.4, "asymmetry": 0.13, "isotope": "17O", "quadrupole_coupling_size_MHz": 8.92, "highest_NQR_line_MHz": 2.67}}}, "structure": {"cell": {"a": 8.114, "b": 15.854, "c": 8.277, "beta": 90.04}, "sites": [["Sb", "4e", 0.1302, 0.1288, 0.4875], ["Sb", "4e", 0.3481, 0.6322, 0.5379], ["P", "4e", 0.0428, 0.1702, 0.8859], ["P", "4e", 0.2471, 0.5898, 0.1524], ["P", "4e", 0.2826, 0.0732, 0.0675], ["P", "4e", 0.4649, 0.6704, 0.9145], ["O", "4e", 0.0168, 0.1609, 0.7063], ["O", "4e", 0.1224, 0.6726, 0.522], ["O", "4e", 0.1275, 0.6601, 0.1179], ["O", "4e", 0.1277, 0.0864, 0.9509], ["O", "4e", 0.1505, 0.2428, 0.939], ["O", "4e", 0.1795, 0.5032, 0.1421], ["O", "4e", 0.2662, 0.5215, 0.6111], ["O", "4e", 0.2801, 0.1289, 0.21], ["O", "4e", 0.3465, 0.6051, 0.3114], ["O", "4e", 0.3566, 0.1553, 0.6193], ["O", "4e", 0.3547, 0.6671, 0.7637], ["O", "4e", 0.4003, 0.5972, 0.0263], ["O", "4e", 0.4295, 0.085, 0.9494], ["O", "4e", 0.4366, 0.7454, 0.4996]], "relaxed_in": "r²SCAN", "starting_structure": "a measured one from the Crystallography Open Database"}, "ground_state": {"method": "r²SCAN", "program": "dft", "energy_above_hull_meV_per_atom": 0, "magnetic_order": "none"}, "notes_on_the_results": {"notes": ["By Löwdin's projections, Sb1's p orbital along the axis of Vzz holds 0.60 electrons, and the two across it 0.46 each on average; Sb2's p orbital along the axis of Vzz holds 0.55 electrons, and the two across it 0.55 each on average. These counts move charge from anions to cations, so they compare only between sites with like neighbours, and to about 0.03 electron. In our tests an imbalance of under 0.2 electron followed the gradient poorly.", "Where the asymmetry is near 1, Vzz's sign and axis say little.", "The remaining notes are on the crystal's structure and ground state.", "The crystal's relaxation moved far from the starting structure."]}, "run_times": {"this_property": ["r²SCAN single point with electric field gradients (80 atoms, 48 k-points): 44 s on 16 vCPUs (AMD EPYC).", "r²SCAN single point (80 atoms, 48 k-points): 88 s on 16 vCPUs (AMD EPYC).", "Together these used 35 vCPU-minutes."]}}